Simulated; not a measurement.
{"formula": "Ce3Al", "space_group": "P6_3/mmc", "property": "relaxed structure and ground state", "method": {"name": "PBE0", "program": "dft", "in_general": "The crystal is relaxed with density functional theory in a plane-wave PAW code, using PBE0, a hybrid functional with a quarter of exact exchange, with spin. DFT starts from a learned potential's guess (PET-MAD or PET-OMat) where that lies near the starting structure, and from the starting structure too where the guess goes far. A few collinear magnetic orders are tried wherever a moment survives, and the relaxation keeps the starting symmetry unless such an order lowers it. All this is at 0 K, for perfectly ordered crystals, without zero-point energy, spin–orbit coupling, a Hubbard U or long-range dispersion forces. Here r²SCAN relaxes each crystal first and searches its magnetic orders. PBE0 then relaxes it again on a coarser k-mesh, and its energy is corrected to the usual mesh by the change that r²SCAN shows between the two. In HSE06, where we tested it, that leaves an error of about 2 meV per atom in an insulator, and up to 20 in a metal. Where both functionals give a crystal no moments and a gap of over 0.15 eV, and r²SCAN shows that the coarser mesh displaces its structure, that is corrected in the same way.", "caveats": ["Elemental Ce has several states of the f electrons in PBE0, and we haven't checked that the lowest is found. So a formation energy is less sure than usual."]}, "notes": ["Ce's 4f electrons are in the valence. Functionals often place such levels poorly, and we haven't tested PBE0 on them.", "PBE0 began from r²SCAN's result, and ran on a coarser k-mesh. Its energy is corrected to the usual mesh by the change that r²SCAN shows between the two, which in a metal leaves it uncertain by 5 to 20 meV per atom.", "Elemental Ce has several states of the f electrons in PBE0, and we haven't checked that the lowest is found. So a formation energy is less sure than usual."], "structure": {"cell": {"a": 7.165, "c": 5.442}, "sites": [["Ce", "6h", 0.8194, 0.6388, 0.25], ["Al", "2c", "1/3", "2/3", 0.25]], "relaxed_in": "PBE0", "starting_structure": "a measured one from the Crystallography Open Database", "before_relaxation": {"space_group": "P6_3/mmc", "cell": {"a": 7.043, "c": 5.451}, "sites": [["Ce", "6h", 0.8238, 0.6476, 0.25], ["Al", "2c", "1/3", "2/3", 0.25]]}}, "values": {"volume_Å3_per_atom": 30.24, "density_g_per_cm3": 6.14, "formation_energy_eV_per_atom": -0.316, "band_gap_eV": 0.0, "magnetic_order": "ferromagnetic", "net_spin_moment_μB_per_formula_unit": 4.16, "largest_atomic_spin_moment_μB": 1.19}, "measured": ["Measured at an unlisted temperature: a = 7.043 Å and c = 5.451 Å (Havinga, Journal of the Less-Common Metals 41, 241, 1975; COD 1540060). The relaxed volume is 3.3% larger. In the measured cell, the relaxed fractional coordinates put every atom within 0.06 Å of its measured place."], "notes_on_the_results": {"notes": ["Relaxed Ce₃Al: space group P6_3/mmc, 8 atoms in the primitive cell, 30.24 Å³ per atom, 6.14 g/cm³", "Neighbours: Ce has 8 Ce (2 at 3.28, 4 at 3.52 and 2 at 3.88 Å) and 4 Al (2 at 3.32 and 2 at 3.59 Å) [anticuboctahedron]. Al has 12 Ce (6 at 3.32 and 6 at 3.59 Å) [anticuboctahedron].", "DFT ends in this structure both from the starting structure and from a learned potential's guess. Those two relaxations were in r²SCAN, from whose result PBE0 went on.", "Formation energy: −0.316 eV per atom, from double hcp Ce (space group P6_3/mmc, ferromagnetic in the lowest state that our search found in PBE0; PBE0 puts this form 16 meV per atom lower than fcc Ce) and fcc Al (space group Fm-3m).", "Magnetism: ferromagnetic, with a net moment of 4.16 μB per formula unit (μ₀M = 0.401 T). The moments within atomic spheres, whose radii are about 0.4 of each atom's shortest bond and so grow with it, are Ce 1.19, Al −0.04 μB. r²SCAN searched the magnetic orders from 15 collinear starts, and its best with opposed spins was then relaxed in PBE0 too. In PBE0 that lies 43 meV per Ce above parallel spins, give or take 27 on these k-meshes. In r²SCAN itself, the best order with opposed spins lies 1.1 meV per Ce below parallel spins.", "The d or f electrons can settle in several states. Started with a U on them, they end 97 meV per atom lower than from the usual start, before PBE0 moves any atom, and that state is given. The U itself isn't in the result.", "r²SCAN had relaxed the crystal to 26.43 Å³ per atom.", "Band gap (PBE0): none, so it is a metal."]}, "run_times": {"this_calculation": ["r²SCAN single point, 26 runs: from 10 s (8 atoms, 189 k-points, light settings) to 7.0 min (16 atoms, 126 k-points, spin-polarised, light settings) on 4 vCPUs, summing to 60 min.", "r²SCAN single point, 2 runs (16 atoms, spin-polarised): 52 s (144 k-points, light settings) and 87 s (240 k-points) on 16 vCPUs (AMD EPYC).", "r²SCAN relaxation (8 atoms, 252 k-points, spin-polarised, 7 steps): 2.9 min on 16 vCPUs (Intel Xeon).", "r²SCAN relaxation, 3 runs (spin-polarised): from 61 s (8 atoms, 80 k-points, 5 steps) to 6.3 min (16 atoms, 144 k-points, 6 steps) on 4 vCPUs, summing to 9.1 min.", "PBE0 single point, 4 runs (spin-polarised): from 2.7 min (8 atoms, 96 k-points) to 91 min (16 atoms, 48 k-points) on 16 vCPUs (AMD EPYC), summing to 2.3 h.", "PBEsol+U single point, with its SCF unconverged, 2 runs (16 atoms, 9 k-points, spin-polarised): 63 to 80 s each on 4 vCPUs (AMD EPYC).", "PBEsol+U single point, 4 runs (spin-polarised): from 6 s (8 atoms, 3×3×3 k-mesh) to 3.8 min (16 atoms, 9 k-points) on 4 vCPUs (AMD EPYC), summing to 4.2 min.", "PBEsol+U search for the lowest filling of the orbitals, 2 runs (spin-polarised, light settings): 20 s (8 atoms, 3×3×3 k-mesh) and 1.8 min (16 atoms, 9 k-points) on 4 vCPUs (AMD EPYC).", "PBE0 relaxation, 2 runs (spin-polarised, 5 steps): 7.7 min (8 atoms, 96 k-points) and 71 min (16 atoms, 48 k-points) on 16 vCPUs (AMD EPYC).", "Together these used 65 vCPU-hours."]}}